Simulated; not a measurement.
{"material": "amorphous Si₉₄Sr₆ oxynitride with 67% N", "nominal_atomic_percent": {"N": 39.69, "O": 19.55, "Si": 38.32, "Sr": 2.45}, "how_its_cells_were_made": "The learned potential PET-MAD-S 1.6 cooled 6 melts of about 101 atoms (starting temperature 3700 to 4300 K) at 82 to 95 K/ps, with its pressure corrected to DFT's, to 45% of their starting temperature, and then to 300 K in a few ps. VASP, in r²SCAN+rVV10 without spin, then relaxed each glass's atoms and volume at 0 K. Springs kept the hot anions from pairing. So fast a quench leaves more disorder than a real glass has, and the composition may really crystallise or unmix.", "cell": "Number 2 of 6. One cell's values scatter about the glass's.", "atoms_in_the_cell": {"N": 40, "O": 19, "Si": 38, "Sr": 3}, "structure": {"method": "A learned potential's quench, last relaxed in r²SCAN+rVV10 by our DFT code.", "cubic_cell_side_angstrom": 10.624, "positions_angstrom": {"N": [[8.03, 1.94, 7.01], [7.93, 4.61, 7.67], [8.54, 2.99, 2.05], [6.31, 6.55, 1.27], [8.52, 0.31, 0.97], [10.27, 5.82, 8.23], [1.44, 1.28, 4.5], [9.16, 6.17, 5.61], [3.02, 4.15, 7.82], [4.64, 5.76, 9.67], [1.48, 9.77, 8.08], [1.21, 5.06, 5.73], [2.9, 3.54, 4.8], [8.03, 3.68, 4.89], [9.07, 7.46, 1.84], [8.46, 5.17, 0.02], [6.05, 3.77, 0.57], [10.44, 3.35, 4.18], [5.65, 7.57, 3.8], [8.43, 10.61, 8.77], [2.5, 10.62, 0.24], [4.39, 0.56, 1.58], [3.97, 5.91, 5.75], [8.91, 1.04, 4.44], [0.28, 9.5, 4.39], [0.95, 7.65, 6.32], [2.91, 1.54, 6.77], [8.27, 8.52, 4.27], [10.45, 0.82, 2.38], [3.92, 2.27, 9.76], [8.29, 2.61, 9.78], [6.74, 1.04, 2.78], [2.17, 6.81, 8.63], [3.75, 5.44, 1.79], [8.37, 5.49, 3.0], [1.85, 4.93, 10.31], [6.3, 1.0, 10.47], [1.55, 1.61, 8.84], [10.55, 1.22, 6.65], [3.92, 8.24, 1.65]], "O": [[6.3, 9.28, 1.58], [10.6, 10.49, 10.12], [2.69, 2.8, 1.38], [1.42, 4.64, 2.65], [6.15, 1.99, 5.17], [4.1, 1.15, 4.18], [6.01, 2.91, 8.47], [8.87, 9.89, 6.4], [3.7, 8.52, 7.16], [7.85, 7.11, 8.85], [0.06, 6.98, 3.79], [10.59, 7.2, 10.3], [2.48, 7.5, 3.85], [6.08, 10.1, 4.89], [1.48, 6.94, 1.56], [2.34, 10.02, 2.86], [6.2, 7.86, 6.18], [0.33, 9.14, 1.48], [6.48, 5.5, 5.4]], "Si": [[8.6, 1.27, 2.48], [7.89, 3.61, 0.52], [6.64, 8.6, 4.76], [2.93, 1.85, 5.08], [2.89, 7.0, 2.31], [0.85, 6.1, 9.45], [1.47, 0.08, 9.56], [7.97, 0.89, 10.07], [1.08, 7.94, 4.62], [9.01, 0.62, 7.37], [2.2, 8.18, 7.5], [3.32, 1.51, 0.56], [9.05, 6.94, 3.76], [1.45, 0.77, 7.31], [5.69, 0.83, 4.13], [3.14, 5.4, 9.08], [7.94, 5.05, 5.98], [1.0, 0.08, 3.39], [9.27, 9.79, 4.82], [10.15, 10.47, 1.05], [0.01, 7.59, 1.27], [10.52, 1.85, 5.02], [6.05, 0.29, 1.39], [3.29, 9.86, 1.57], [5.19, 5.38, 0.57], [2.89, 4.75, 6.16], [5.57, 2.53, 9.99], [5.58, 7.9, 2.09], [8.59, 5.7, 8.89], [7.61, 3.05, 8.22], [8.04, 6.21, 1.39], [8.93, 3.95, 3.45], [2.35, 4.43, 1.3], [1.32, 4.18, 4.24], [0.05, 6.09, 6.48], [5.32, 6.68, 5.35], [7.74, 2.13, 5.39], [2.95, 2.49, 8.31]], "Sr": [[5.55, 7.95, 8.6], [9.66, 8.55, 8.39], [5.32, 4.05, 3.66]]}}, "density": {"method": "The volume that VASP's r²SCAN+rVV10 gave after the learned potential's quench.", "known_error": "It was 4% from the measured density (root mean square) in 45 oxide glasses and dense films.", "g_per_cm3": 3.04}, "thermal_conductivity": {"method": "Calculated by the harmonic theory of Allen and Feldman, in r²SCAN+rVV10 without spin, by our plane-wave PAW DFT code. That relaxed the cell's atoms again at its volume, to 0.003 eV/Å, and found its force constants by perturbation theory, at 500 eV and Γ. They were interpolated to 4×4×4 wavevectors, with the long-ranged forces of the Born charges. A mode's diffusivity sums its couplings to the others by the heat flux, and we gave that sum's delta function a Gaussian's standard deviation of 1.7 meV, which is four spacings of the lower half of the modes. The modes have Bose–Einstein statistics, and the structure is frozen at every temperature. Anharmonicity, the long free paths of sound waves, any electrons' heat and a film's interfaces are left out.", "known_error": "It usually reads low, and it failed its check on films. For about 55 bulk oxide glasses at room temperature, it gave a median 0.8 of the measured value, and 0.65 to 1.1 for eight in ten. About a quarter of those were measured as diffusivities, which we multiplied by our own heat capacities. For 19 oxide and nitride films the median was 0.8 too, but that range was 0.5 to 1.6, and it predicted the changes between one laboratory's films no better than assuming none. In–Zn and In–Ga–Zn oxides read 0.45 to 0.75, and no oxide of Hf or Zr could be checked. Other temperatures are nearly unchecked, and the cold values can be much lower still, as Si₃N₄'s was at 100 K.", "at_300_k_w_per_m_k": 1.17, "along_x_y_and_z_at_300_k_w_per_m_k": [1.08, 1.21, 1.21], "by_temperature_w_per_m_k": {"100 K": 0.443, "150 K": 0.705, "200 K": 0.905, "250 K": 1.05, "300 K": 1.17, "400 K": 1.32, "500 K": 1.42, "600 K": 1.48}}, "dielectric_response": {"method": "Perturbation theory in r²SCAN+rVV10 by our DFT code, on a shifted 2×2×2 mesh, with the ions' part from the harmonic modes at Γ. One soft mode can dominate that part in a cell.", "known_error": "These weren't themselves checked against measurements. In 356 oxide cells both constants were a median 2% above those of a method in VASP, whose static constant erred by about 25% against measured oxides. That one was 1.6 to 1.8 times too high for five of nine films with much La or Zr, and only 0.4 to 0.6 of the four highest measured constants, those of Nb₂O₅, SrTa₂O₆, LaLuO₃ and a bismuth borate.", "electronic_dielectric_constant": 3.51, "static_dielectric_constant": 8.83, "mean_born_charges_e": {"N": -2.34, "O": -1.97, "Si": 3.25, "Sr": 2.59}}, "run_times": ["r²SCAN+rVV10 relaxation, perturbation theory with a field and Allen–Feldman sums in our DFT code (100 atoms): 419 s on 16 vCPUs (Intel Xeon)."]}